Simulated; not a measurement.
{"step": "IrCp(CO)2* → Ir(CO)2* + (Cp)*", "covered_by": "CO*, 14 in the cell, or 7.7 a nm²", "abbreviations": {"Cp": "cyclopentadienyl, C5H5"}, "face": "Ir(211)", "about": "Part of a network of reactions for the thermal atomic layer deposition of Ir on itself. The slab was cut from the crystal at rev-vdW-DF2's lattice (a = 3.859 Å), and is 8.5 Å thick, with its lowest 50% of atoms held. It has (111) terraces three atoms wide, between (100) steps. In rev-vdW-DF2's tests of this slab with Cl, CO and an adatom, a finer k-mesh than the energies' moved an energy of adsorption by up to 0.008 eV (0.4%), a wider cell (where the site was the same) by 0.009 eV (0.5%), and more held layers by 0.02 eV (1.2%), where the percentages are of those energies' mean size.", "method": "Plane-wave PAW DFT in our DFT code. rev-vdW-DF2 made the structures and vibrations, from starts that learned potentials proposed, and r²SCAN+rVV10, optB88-vdW and RPBE are single points on those structures. optB88-vdW is close kin to rev-vdW-DF2, so their agreement shows little. RPBE has no dispersion, so it binds large fragments too weakly, to the slab and to each other. A star marks what is adsorbed. Energies are electronic, with no zero-point energy unless they say so. PET-MAD ran with D3 dispersion. The slab is Ir120, with its lowest 60 atoms held, in a cell of 1.82 nm² by 25 Å, with a dipole correction. Its k-mesh is 2×2 shifted for structures and 2×2 shifted for energies, which are extrapolated from a Gaussian smearing of 0.2 eV. Each energy had a search for lower electronic states. rev-vdW-DF2's also tested for a magnet, and the other methods have spin only where it found one. In a bond or a structure the slab's atoms are marked (s) and the layer's (l), and z is from the slab's highest atom under the layer alone. Atoms count as bonded within 1.22 times the sum of their covalent radii plus 0.1 Å, and hollows of different stacking aren't told apart. Wavenumbers are with the slab held still, so by the reduced mass the stretch of a bond to one of its atoms is too low, by up to about half where that atom is much the lighter. The layer is held still too, so the stretch of a heavy atom's bond to one of its light atoms can be several times too low. The layer's copies are spectators, and whatever the equation names is added to them. Every structure has that same count, which stay whole on the slab but are arranged anew, and its energy is taken against the layer alone, as its own search arranged it, which needn't be the lowest way. What is added can squeeze the spectators into the rest of a small cell, which can cost more than on a wide face at this coverage. Only a metal atom that is added, bare or in a complex, may bond to spectators, and not if one of its ligands is their like. Any other bond to one counts as another species, and so as another step. Whether such a layer would form, or last at a process's temperature, isn't tested here. Each reactant and product is at its lowest found, in a cell of its own with the whole layer. But IrCp(CO)2* was sought by landing the free molecule, so a lower form may lie behind a barrier. A path may pass through such a form, and the values still count from the given one.", "the_layer_alone_in_rev-vdW-DF2": {"copies_by_their_bonds": {"C to 1 Ir": 14}}, "search": "The learned potential PET-MAD began 32 scans, tried tops in 64 further arrangements of the spectators, and refined the lowest. DFT tried 3 of its lowest paths, and a lower one may exist. Moves between sites, of the spectators too, are taken to be faster than the step.", "known_errors": ["Against 15 barriers of small molecules on Ru, Rh, Ir and NiAl, derived from measurements (three are those of functionals that match molecular beams, one of them RPBE), the mean absolute error was 0.41 eV (46% of the mean size) in rev-vdW-DF2, 0.50 (55%) in r²SCAN+rVV10, 0.35 (39%) in optB88-vdW and 0.16 (18%) in RPBE. On average rev-vdW-DF2 put the 7 from the gas 0.56 eV (77%) too low, the 5 splittings on the surface 0.29 eV (31%) too low and the 3 recombinations 0.28 eV (22%) too high. In rev-vdW-DF2, 29 differences between them of over 0.2 eV (0.87 on average) were 58% off, and 86% had the right sign. So rev-vdW-DF2 missed our pass mark (0.2 eV and 25%, with differences under 50% off and 85% right in sign). RPBE met it. Trends between faces are barely tested. No measured case had a halogen, a precursor or a large ligand, or was on Mo or a silicide.", "In all 26 whole reactions that were checked against tabulated enthalpies (of metal halides, carbonyls and RuO₄), all four methods put the way from the gaseous precursor to the film too far uphill, by a mean 1.6 to 1.9 eV a molecule (47% to 57% of the mean size). Their spread doesn't show this error, and how it's shared among the steps is unknown.", "That check is of clean faces. Among spectators only two values were checked, water's binding among O on Ru and CO's barrier to burning among O on Rh (with 0.44 of a layer, against the measured 0.5), and the mean absolute error was 0.18 eV (20% of the mean size) in rev-vdW-DF2, 0.33 (37%) in r²SCAN+rVV10, 0.18 (21%) in optB88-vdW and 0.27 (30%) in RPBE. These are too few for a pass.", "A lower arrangement may exist. A fragment that is no step's reactant has seldom had such a start.", "Of 161 random states and tops on covered faces, a search twice as long from another seed found one lower by over 0.1 eV for 29 (18%), by 1.12 eV at most, and only a higher one for 25. It found one for 1 of the 2 that had none.", "In 14 random cases with no spin in the narrower cells, VASP's r²SCAN+rVV10 gave the saddles' heights over their two ends within 0.008 eV of this program's on average (1.0% of their mean size), and 0.04 eV at worst."], "outcome": "The top is a saddle that was converged on DFT's forces, with a negative curvature along its mode. DFT relaxations from its two sides gave the structures before and after it. Those could stop at 0.05 eV/Å, so either may be a shelf and no true minimum.", "top_above_the_reactants_eV": {"covered": {"rev-vdW-DF2": 0.06, "r²SCAN+rVV10": 0.04, "optB88-vdW": 0.07, "RPBE": 0.09, "range": "0.05 eV, of values near zero (0.03 eV without RPBE)"}}, "top_above_the_free_molecule_eV": {"covered": {"rev-vdW-DF2": -2.86, "r²SCAN+rVV10": -3.56, "optB88-vdW": -2.75, "RPBE": 0.81, "range": "4.37 eV, 175% of their mean size (0.81 eV without RPBE)", "signs": "differ, but only by RPBE's"}, "clean": {"rev-vdW-DF2": -4.96, "r²SCAN+rVV10": -5.56, "optB88-vdW": -4.76, "RPBE": -2.82}}, "entrance": "PET-MAD pressed the molecule through the layer onto the slab and lifted it off in several ways, and DFT relaxed only the highest point of the lowest one or two, with the height of its centre held and springs that keep its bonds from stretching far, which can raise it. A point whose layer then moved by over 0.8 Å is passed over, so the easiest way in may be lower. It lay 5.9 Å from the slab, and at -0.30 eV against the free molecule in rev-vdW-DF2. So no clear barrier over the gas was seen, but the potential may hide one further in.", "rates": {"about": "By transition-state theory, at kT/h over the highest in free energy of the top and the two sides, with no tunnelling, diffusion or count of equivalent paths. Where two fragments meet, a constant is per site, and is to be multiplied by both coverages. The adsorbate's atoms vibrate harmonically on a rigid slab, with imaginary modes and those under 50 cm⁻¹ raised to that, which understates the entropy of what is loosely bound. They leave out the layer's own vibrations and the entropy of its arrangements. The products apart have no energy here, so no rise to them is counted.", "°C": [200, 300, 400], "forward": {"rev-vdW-DF2_zero_point_change_to_the_top_eV": -0.02, "rev-vdW-DF2_prefactor_over_the_top_at_300_°C_per_s": "5.6e+12", "log10_rate_constant_per_s": {"rev-vdW-DF2": [12.3, 12.4, 12.5], "r²SCAN+rVV10": [12.5, 12.6, 12.6], "optB88-vdW": [12.2, 12.3, 12.4], "RPBE": [12.0, 12.1, 12.3], "range": [0.5, 0.5, 0.3], "range_without_RPBE": [0.3, 0.3, 0.2]}}, "from_the_gas": {"about": "Of an ideal gas that is trapped at every collision, and then either leaves or takes this step, on 15 sites a nm². It assumes a free way to where the path begins, which may be a ready hole in the layer, so the real chance may be orders of magnitude lower.", "collisions_per_site_and_s_at_10_Pa": [4600.0, 4100.0, 3800.0], "log10_chance_per_collision_if_the_way_in_is_free": {"rev-vdW-DF2": [0.0, 0.0, 0.0], "r²SCAN+rVV10": [0.0, 0.0, 0.0], "optB88-vdW": [0.0, 0.0, 0.0], "RPBE": [-15.6, -14.0, -12.9], "range": [15.6, 14.0, 12.9], "range_without_RPBE": [0.0, 0.0, 0.0]}}}, "in_rev-vdW-DF2": {"apart": {"IrCp(CO)2*": "Ir to 5 Ir; C to 1 Ir (×5)"}, "along_the_path": {"before": {"eV_against_the_top_on_the_structures_mesh": -0.06, "parting_Ir1–C2_Å": 2.34, "bonded": "Ir to 5 Ir; C to 1 Ir (×5)"}, "top": {"eV_against_the_top_on_the_structures_mesh": 0.0, "parting_Ir1–C2_Å": 2.63, "bonded": "Ir to 5 Ir; C to 1 Ir (×5)"}, "after": {"eV_against_the_top_on_the_structures_mesh": -0.18, "parting_Ir1–C2_Å": 2.95, "bonded": "Ir to 5 Ir; C to 1 Ir (×6)"}}, "at_the_top": {"bonds_to_the_slab_Å": {"Ir1–Ir(s)": [2.63, 2.66, 2.74, 2.78, 2.84], "C4–Ir(s)": [2.19], "C6–Ir(s)": [2.2], "C8–Ir(s)": [2.18], "C10–Ir(s)": [2.15], "C14–Ir(s)": [2.01]}, "own_bonds_Å": {"C2–C4": 1.49, "C4–C6": 1.44, "C6–C8": 1.47, "C2–C10": 1.48, "C8–C10": 1.45, "Ir1–C12": 1.85, "C12–O13": 1.16, "Ir1–C14": 2.07, "C14–O15": 1.18}, "bader_charge_e": -0.09, "bader_charges_e": {"Ir1": 0.32, "C2": -0.11, "C4": -0.08, "C6": -0.08, "C8": -0.09, "C10": -0.09, "C12": 0.94, "O13": -1.08, "C14": 0.8, "O15": -1.06}, "work_function_eV": {"the_layer_alone": 6.36, "with_it": 6.05}, "wavenumbers_cm-1": "45 59 70 84 94 126 135 174 220 241 243 304 372 376 404 415 468 480 504 529 578 702 746 795 809 829 899 915 947 988 991 1062 1073 1231 1242 1293 1332 1352 1791 1976 3004 3104 3109 3115 3122", "to_the_nearest_spectators_Å": ["H11–C(l) 2.51", "H9–O(l) 2.53", "H7–O(l) 2.54"]}}, "notes": ["On the clean face, the Ir–C distance is already 2.80 Å in the minimum before the saddle, which is past what counts as a bond. ", "Where a top lies below the reactants or the products, the barrier is only the rise to the higher of those.", "In RPBE the reactant lies above the free molecule at this structure, so barriers and rates from that state mean little there."], "doubts": ["Some of these results are doubtful; see the notes after them."], "notes_on_the_results": {"doubts": ["IrCp(CO)2* has a ring that lies on the surface, and holds its Ir by only one carbon, so it's well on the way to splitting.", "In rev-vdW-DF2 1 of 5 starts of IrCp(CO)2* didn't stay as they were. The lowest of those became IrCp(CO)* + CO*, 0.28 eV below the given state, which may be short-lived.", "IrCp(CO)2* on the clean face has a ring that lies on the slab, and holds its Ir by only one carbon, so it's well on the way to splitting.", "IrCp(CO)2* on the clean face has a pose 0.35 eV lower in rev-vdW-DF2 that counts as broken, though its Ir–C distance is only 2.79 Å, so its energy depends on where a bond is taken to end.", "In rev-vdW-DF2 3 of 5 starts of IrCp(CO)2* on the clean face didn't stay as they were. The lowest of those became Ir(CO)2* + (Cp)*, 0.52 eV below the given state, which may be short-lived.", "On PET-MAD 21 of 112 starts of IrCp(CO)2* on the clean face broke up, so it may split as it lands. Its state is only the lowest that stayed whole.", "On a rigid slab the saddle has no imaginary mode, so its lowest one is left out of the rates."]}, "run_times": ["a search for a fragment's layers with the learned potential PET-MAD (196 atoms): 5,091 s on 16 vCPUs (AMD EPYC).", "anneals by molecular dynamics, and relaxations with a learned potential, and not DFT (148 atoms): 40 s on one shared H100.", "relaxations with a learned potential, and not DFT (148 atoms): 1 s on one shared H100.", "rev-vdW-DF2 relaxation of a slab in our DFT code, 4 runs (148 atoms): 504 to 1,521 s each on 16 vCPUs (AMD EPYC, Intel Xeon).", "rev-vdW-DF2 single point on a slab in our DFT code, with a search for lower electronic states, 3 runs (148 to 163 atoms): 111 to 852 s each on 16 vCPUs (AMD EPYC, Intel Xeon).", "a search for a fragment's poses with the learned potential PET-MAD (135 atoms): 1,987 s on 16 vCPUs (AMD EPYC).", "a search for a step's saddles with the learned potential PET-MAD, 2 runs (135 to 163 atoms): 1,328 to 1,800 s each on 16 vCPUs (AMD EPYC).", "a search for a fragment's poses among spectators with the learned potential PET-MAD (163 atoms): 1,885 s on 16 vCPUs (Intel Xeon).", "rev-vdW-DF2 search for a saddle and its ends in our DFT code, with the learned potential PET-MAD choosing the steps (163 atoms): 2,314 s on 16 vCPUs (AMD EPYC).", "r²SCAN+rVV10 single point on a slab in our DFT code, with a search for lower electronic states, 2 runs (148 to 163 atoms): 434 to 668 s each on 16 vCPUs (Intel Xeon).", "optB88-vdW single point on a slab in our DFT code, with a search for lower electronic states, 2 runs (148 to 163 atoms): 99 to 110 s each on 16 vCPUs (AMD EPYC).", "RPBE single point on a slab in our DFT code, with a search for lower electronic states, 2 runs (148 to 163 atoms): 96 to 148 s each on 16 vCPUs (AMD EPYC, Intel Xeon).", "rev-vdW-DF2 force constants of an adsorbate by finite differences in our DFT code, 3 runs (163 atoms): 1,857 to 2,984 s each on 16 vCPUs (AMD EPYC, Intel Xeon)."]}